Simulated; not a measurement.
{"formula": "Mn3AlC", "space_group": "Pm-3m", "property": "plasma frequency and Fermi velocity", "method": {"name": "r²SCAN", "program": "The DFT code and BoltzTraP2 26.3.1", "known_error": "In our tests on 28 metals, its plasma frequencies missed the measured ones by 13% in the median and were mostly too high, most of all in the magnets Fe and FeSn, at 1.7 and 2.6 times the measured."}, "notes": ["BoltzTraP2 interpolated the bands from 168 irreducible k-points. The sums over the Fermi surface are at 300 K, without spin–orbit coupling, averaged over magnetic domains. The plasma frequency is Drude's, unscreened. All electrons are taken to have one mean free path λ, which isn't calculated. Correlations that make electrons heavier are left out.", "These are the figures of the magnetic order that is given, and can change much with that order.", "The remaining notes are on the crystal's structure and ground state.", "A non-collinear magnetic order, of which none was calculated, may be lower.", "r²SCAN can give a metal moments that are too large, or that the real one lacks, and can choose the wrong order."], "caution": "The crystal's structure or ground state is in some doubt; see the notes after the results.", "structure": {"cell": {"a": 3.957}, "sites": [["Mn", "3c", 0, 0.5, 0.5], ["Al", "1a", 0, 0, 0], ["C", "1b", 0.5, 0.5, 0.5]], "relaxed_in": "r²SCAN", "starting_structure": "a calculated one from the Materials Project"}, "values": {"plasma_frequency_eV": 2.29, "rms_fermi_velocity_1e5_m_per_s": 2.22, "resistivity_times_mean_free_path_1e-16_ohm_m2": 23.0}, "ground_state": {"method": "r²SCAN", "program": "dft", "energy_above_hull_meV_per_atom": 0, "magnetic_order": "antiferromagnetic"}, "notes_on_the_results": {"notes": ["The remaining notes are on the crystal's structure and ground state.", "In its magnetic order, a distortion strains the crystal by up to 1.8% and shifts atoms by up to 0.03 Å, which is averaged out in the structure that is given."]}, "run_times": {"this_property": ["r²SCAN single point with band energies, 3 runs (10 atoms, 1,024 k-points, spin-polarised): from 42 s (bands at 72 k-points) to 65 s (bands at 320 k-points) on 16 vCPUs, summing to 2.7 min.", "BoltzTraP2, band interpolation and Boltzmann transport, 2 runs (10 atoms, 8 bands): 4 s (72 irreducible k-points) and 4 s (168 irreducible k-points) on 4 vCPUs (Intel Xeon).", "Together these used 44 vCPU-minutes."]}}